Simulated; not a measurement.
{"step": "Rh(cyclo[CCH2CH2CHCHCH2CH2CH])* → Rh* + cyclo[CCH2CH2CHCHCH2CH2CH]*", "face": "Rh(100)", "about": "Part of a network of reactions for the thermal atomic layer deposition of Rh on itself. The slab was cut from the crystal at rev-vdW-DF2's lattice (a = 3.811 Å), and is 7.6 Å thick, with its lowest 60% of atoms held. In rev-vdW-DF2 its surface energy is 14% above that of the lowest face that was tried, (111). In rev-vdW-DF2's tests of this slab with Cl, CO and an adatom, a finer k-mesh than the energies' moved an energy of adsorption by up to 0.01 eV (0.6%), a wider cell (where the site was the same) by 0.007 eV (0.4%), and more held layers by 0.02 eV (1.1%), where the percentages are of those energies' mean size.", "method": "Plane-wave PAW DFT in our DFT code. rev-vdW-DF2 made the structures and vibrations, from starts that learned potentials proposed, and r²SCAN+rVV10, optB88-vdW and RPBE are single points on those structures. optB88-vdW is close kin to rev-vdW-DF2, so their agreement shows little, and RPBE has no dispersion, so it binds large fragments too weakly. A star marks what is adsorbed. Each fragment is alone in its cell on a clean face, where a film that grows is crowded and rough. Energies are electronic, with no zero-point energy unless they say so. The slab is Rh80, with its lowest 48 atoms held, in a cell of 1.16 nm² by 27.5 Å, with a dipole correction. Its k-mesh is 2×2 shifted for structures and 3×3 for energies, which are extrapolated from a Gaussian smearing of 0.2 eV. Each energy had a search for lower electronic states. rev-vdW-DF2's also tested for a magnet, and the other methods have spin only where it found one. Wavenumbers are with the slab held still, so by the reduced mass the stretch of a bond to one of its atoms is too low, by up to about half where that atom is much the lighter. Reactants and products are each at their lowest found, and apart, from runs that aren't among those timed here. Atoms count as bonded within 1.22 times the sum of their covalent radii plus 0.1 Å, and hollows of different stacking aren't told apart.", "search": "The learned potential PET-MAD began 32 scans, and refined the lowest, which it also tried at 24 other places. Another learned potential climbed from 32 copies of the lowest tops. DFT tried 3 of the lowest paths, and a lower one may exist. Moves between sites and conformers are taken to be faster than the step. One calculator jumped between all these structures, which is the likely cause of any warning on its trajectory's energy.", "known_errors": ["Against 15 barriers of small molecules on Ru, Rh, Ir and NiAl, derived from measurements (three are those of functionals that match molecular beams, one of them RPBE), the mean absolute error was 0.41 eV (46% of the mean size) in rev-vdW-DF2, 0.50 (55%) in r²SCAN+rVV10, 0.35 (39%) in optB88-vdW and 0.16 (18%) in RPBE. On average rev-vdW-DF2 put the 7 from the gas 0.56 eV (77%) too low, the 5 splittings on the surface 0.29 eV (31%) too low and the 3 recombinations 0.28 eV (22%) too high. In rev-vdW-DF2, 29 differences between them of over 0.2 eV (0.87 on average) were 58% off, and 86% had the right sign. So rev-vdW-DF2 missed our pass mark (0.2 eV and 25%, with differences under 50% off and 85% right in sign). RPBE met it. Trends between faces are barely tested. No measured case had a halogen, a precursor or a large ligand, or was on Mo or a silicide.", "In all 26 whole reactions that were checked against tabulated enthalpies (of metal halides, carbonyls and RuO₄), all four methods put the way from the gaseous precursor to the film too far uphill, by a mean 1.6 to 1.9 eV a molecule (47% to 57% of the mean size). Their spread doesn't show this error, and how it's shared among the steps is unknown.", "A random 162 steps were searched again on PET-MAD alone, about three times as hard and from another seed. In rev-vdW-DF2 its top was over 0.1 eV lower (about 14% of a typical barrier) in 24, and that much higher in 11. Only 10 of the lower ones were converged saddles that lead to the products, and those were at most 0.5 eV lower.", "As a test of the program alone, VASP made r²SCAN+rVV10 single points on the same structures for 1099 steps of smaller fragments without spin. Its barriers differed from our DFT code's by a mean 0.004 eV (0.6% of their mean size), and by at most 0.03."], "outcome": "The top is a saddle that was converged on DFT's forces, with a negative curvature along its mode. DFT relaxations from its two sides gave the structures before and after it. Those could stop at 0.05 eV/Å, so either may be a shelf and no true minimum.", "top_above_the_reactants_eV": {"r²SCAN+rVV10": 1.14, "optB88-vdW": 1.1, "RPBE": 1.44}, "reaction_energy_eV": {"rev-vdW-DF2": 0.19, "r²SCAN+rVV10": 0.12, "optB88-vdW": 0.19, "RPBE": 0.47, "range": "0.35 eV, 144% of their mean size (0.07 eV without RPBE)", "signs": "agree"}, "rates": {"about": "By transition-state theory, at kT/h over the highest in free energy of the top and the two sides, with no tunnelling, diffusion or count of equivalent paths. Where two fragments meet, a constant is per site, and is to be multiplied by both coverages. The adsorbate's atoms vibrate harmonically on a rigid slab, with imaginary modes and those under 50 cm⁻¹ raised to that, which understates the entropy of what is loosely bound.", "°C": [200, 300, 400], "forward": {"rev-vdW-DF2_zero_point_change_to_the_top_eV": -0.09, "rev-vdW-DF2_prefactor_over_the_top_at_300_°C_per_s": "1.4e+13", "log10_rate_constant_per_s": {"rev-vdW-DF2": [1.6, 3.7, 5.1], "r²SCAN+rVV10": [1.8, 3.9, 5.3], "optB88-vdW": [2.3, 4.3, 5.6], "RPBE": [-1.3, 1.3, 3.1], "range": [3.6, 3.0, 2.5], "range_without_RPBE": [0.7, 0.6, 0.5]}}, "backward": {"rev-vdW-DF2_zero_point_change_to_the_top_eV": -0.04, "rev-vdW-DF2_prefactor_over_the_top_at_300_°C_per_s": "1.1e+13", "log10_rate_constant_per_s": {"rev-vdW-DF2": [3.1, 4.9, 6.1], "r²SCAN+rVV10": [2.5, 4.4, 5.7], "optB88-vdW": [3.8, 5.4, 6.6], "RPBE": [3.1, 4.9, 6.2], "range": [1.3, 1.0, 0.9], "range_without_RPBE": [1.3, 1.0, 0.9]}}}, "in_rev-vdW-DF2": {"apart": {"Rh(cyclo[CCH2CH2CHCHCH2CH2CH])*": "Rh to 4 Rh; C to 1 Rh; C to 2 Rh; H to 1 Rh", "Rh*": "Rh to 4 Rh", "cyclo[CCH2CH2CHCHCH2CH2CH]*": "C to 2 Rh (×3); H to 1 Rh; C to 1 Rh"}, "along_the_path": {"before": {"eV_against_the_top_on_the_structures_mesh": -0.17, "parting_Rh1–C11_Å": 2.09, "bonded": "Rh to 4 Rh; C to 2 Rh (×2); H to 1 Rh; C to 1 Rh"}, "top": {"eV_against_the_top_on_the_structures_mesh": 0.0, "parting_Rh1–C11_Å": 2.63, "bonded": "Rh to 4 Rh; C to 2 Rh (×2); H to 1 Rh; C to 1 Rh"}, "after": {"eV_against_the_top_on_the_structures_mesh": -0.61, "parting_Rh1–C11_Å": 3.32, "bonded": "Rh to 4 Rh; C to 2 Rh (×2); H to 1 Rh; C to 1 Rh (×2)"}}, "at_the_top": {"bonds_to_the_slab_Å": {"Rh1–Rh(s)": [2.48, 2.49, 2.62, 2.66], "C2–Rh(s)": [2.02, 2.13], "C3–Rh(s)": [2.12, 2.42], "H4–Rh(s)": [1.88], "C13–Rh(s)": [2.34]}, "own_bonds_Å": {"C2–C3": 1.44, "C3–H4": 1.17, "C3–C5": 1.53, "C5–C8": 1.55, "C8–C11": 1.51, "C11–C13": 1.41, "C13–C15": 1.52, "C2–C18": 1.52, "C15–C18": 1.54}, "bader_charge_e": -0.28, "bader_charges_e": {"Rh1": -0.03, "C2": -0.2, "C3": -0.16, "C5": 0.04, "C8": 0.05, "C11": -0.08, "C13": -0.1, "C15": 0.03, "C18": 0.05}, "work_function_eV": {"clean": 5.37, "with_it": 4.17}, "d_band_centre_of_the_bonded_atoms_when_clean_eV": -1.69, "largest_move_of_a_slab_atom_Å": 0.14, "wavenumbers_cm-1": "122i 71 89 99 117 135 166 174 186 200 279 304 316 379 414 478 506 592 642 672 725 798 807 809 838 915 920 952 1001 1008 1030 1086 1121 1138 1160 1176 1188 1218 1265 1273 1291 1304 1317 1338 1378 1397 1409 1414 1441 2202 2647 2773 2869 2877 2891 2894 2913 2927 2954 2966", "structure_Å": "Rh1 0.00 0.00 1.70; C2 -1.47 -5.20 1.67; C3 -2.46 -4.16 1.82; H4 -3.54 -4.57 1.68; C5 -2.46 -3.08 2.90; H6 -2.94 -2.20 2.44; H7 -3.13 -3.40 3.72; C8 -1.13 -2.62 3.56; H9 -1.38 -1.68 4.07; H10 -0.87 -3.34 4.36; C11 0.13 -2.40 2.76; H12 0.66 -1.43 2.98; C13 1.00 -3.43 2.34; H14 2.05 -3.11 2.25; C15 0.85 -4.87 2.80; H16 1.28 -4.93 3.82; H17 1.53 -5.50 2.18; C18 -0.54 -5.52 2.82; H19 -0.38 -6.62 2.84; H20 -1.06 -5.28 3.76; Rh(s) 1.43 -1.12 0.00; Rh(s) 1.37 1.57 0.05; Rh(s) -1.39 -1.14 0.00; Rh(s) -1.32 1.58 0.07; Rh(s) -1.28 -3.77 0.10; Rh(s) -1.37 -6.49 0.13; Rh(s) -4.06 -3.80 0.04; Rh(s) 1.37 -3.78 0.06"}}, "run_times": ["a search for a fragment's poses with the learned potential PET-MAD (100 atoms): 997 s on 16 vCPUs (AMD EPYC).", "a search for a step's saddles with the learned potential PET-MAD (100 atoms): 1,853 s on 16 vCPUs (Intel Xeon).", "rev-vdW-DF2 search for a saddle and its ends in our DFT code, with the learned potential PET-MAD choosing the steps (100 atoms): 3,177 s on 16 vCPUs (Intel Xeon).", "rev-vdW-DF2 relaxation of a slab in our DFT code (80 atoms): 67 s on 16 vCPUs (Intel Xeon).", "rev-vdW-DF2 single point on a slab in our DFT code, with a search for lower electronic states, 3 runs (80 to 100 atoms): 27 to 744 s each on 16 vCPUs (AMD EPYC, Intel Xeon).", "r²SCAN+rVV10 single point on a slab in our DFT code, with a search for lower electronic states, 2 runs (80 to 100 atoms): 194 to 333 s each on 16 vCPUs (AMD EPYC, Intel Xeon).", "optB88-vdW single point on a slab in our DFT code, with a search for lower electronic states, 2 runs (80 to 100 atoms): 53 to 67 s each on 16 vCPUs (AMD EPYC).", "RPBE single point on a slab in our DFT code, with a search for lower electronic states, 2 runs (80 to 100 atoms): 59 to 73 s each on 16 vCPUs (AMD EPYC).", "searches for saddles and their ends with a learned potential, and not DFT (100 atoms): 33 s on one shared H100.", "rev-vdW-DF2 force constants of an adsorbate by finite differences in our DFT code, 4 runs (100 atoms): 618 to 1,299 s each on 16 vCPUs (AMD EPYC, Intel Xeon)."]}